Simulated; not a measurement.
{"formula": "TiSn2O4", "space_group": "P4_2/mbc", "property": "point defect", "of": {"defect": "interstitial O"}, "method": {"name": "r²SCAN supercell at one k-point, searched from several starting structures in PBEsol, corrected for its size, and set against HSE06's band edges", "program": "VASP 6.6.1, with our DFT code for the band edges and the permittivity, and pydefect 0.10.1 for the correction", "known_error": "This sort of defect wasn't checked systematically, but donors' levels deeper than 0.1 eV were 0.4 eV from measured ones on average, and anion vacancies' 0.6 eV; formation energies were 0.5 eV off for Schottky and Frenkel pairs, nearly all in halides, and a like calculation of neutral oxygen vacancies was 0.8 eV off."}, "notes": ["O₂ is taken as no richer than at 1000 K and 1 bar, and all else is at 0 K.", "Only its likeliest places were calculated, so a lower one may have been missed. Only the nearest neighbours are listed, so longer bonds may be left out.", "The remaining notes are on the crystal's structure and ground state.", "The gap in r²SCAN is typically 20 to 30% too narrow, by our tests."], "structure": {"cell": {"a": 8.535, "c": 5.922}, "sites": [["Ti", "4d", 0, 0.5, 0.25], ["Sn", "8h", 0.148, 0.1633, 0], ["O", "8g", 0.3366, 0.8366, 0.25], ["O", "8h", 0.0979, 0.6191, 0]], "relaxed_in": "r²SCAN", "starting_structure": "a calculated one from the Materials Project"}, "values": {"host_band_gap_eV": 1.96, "stable_charges": [0, -2], "further_charges_may_be_stable": true, "transition_levels": [{"charges": "0/-2", "above_valence_band_eV": 1.04, "below_conduction_band_eV": 0.92}], "formation_energy_with_fermi_level_at_valence_band_top_eV": {"0": 2.02, "-2": 4.1}, "formation_energy_with_fermi_level_in_mid_gap_eV": 2.02, "growth_for_these_energies": {"favours_the_defect": "most", "chemical_potentials_from_elements_at_0_K_eV": {"O": -2.8}, "in_equilibrium_with": ["the phases into which the crystal would decompose, in its place", "solid SnO₂ from the Materials Project", "solid TiO₂ from the Materials Project"]}}, "ground_state": {"method": "r²SCAN", "program": "our DFT code", "energy_above_hull_meV_per_atom": 23, "magnetic_order": "none"}, "notes_on_the_results": {"notes": ["Charges from 0 to −2 were calculated, in a supercell of 56 atoms whose images lie 10.4 Å apart. There, at one mean-value k-point, away from Γ, VASP relaxed nine defect structures with PBEsol, and then, with r²SCAN, the best at each charge that the defect held. A relaxation stops, often at its first step in the second functional, once it is predicted to gain under 4 meV more in the first or 8 meV in the second, and that gain is counted. One that runs out of steps may have up to 50 meV left. The size correction (after Kumagai and Oba) uses a static permittivity of 22 to over 200 by axis.", "Aligned by the mean electrostatic potential, HSE06's valence-band top lies 0.26 eV below r²SCAN's, and its conduction-band bottom 0.51 eV above r²SCAN's, whose gap is 1.19 eV with the supercell's settings. These values leave out spin–orbit coupling, which hardly changes the ground state's gap. Unless it is said below, a deep level stays put while those edges move, so its depth changes by that edge's shift.", "The level (0/−2) takes more than one electron at once (negative U), and there the charge −1 lies 0.27 eV higher with its hole self-trapped (and its self-interaction taken out).", "At a charge of −2, it has 4 Sn at 2.31 Å. At a charge of 0, it has 1 Sn at 1.93 Å.", "These energies put the crystal 23 meV per atom above its competing phases of other formulas, which is within the functional's error, so it is taken as level with them, which narrows the chemical potentials' range or fixes them. From its element at 0 K, whatever else that would form, it costs 2.80 eV less.", "The following capture's numbers are only for information, and aren't settled, since one of its two states is never stable. At a charge of −1 the defect can capture an electron from the conduction-band bottom, which frees 1.18 eV. The atoms then move, by 3.5 amu^½ Å in mass-weighted distance, and give 0.81 eV to phonons, so the emission peaks at 0.37 eV. Of that relaxation, 0.29 eV is the correction for the cell's size, mostly for the ions' polarisation beyond it. The motion and its forces are only those within the cell. By the forces that set off that motion, the phonons' mean energy is 42 meV, and so the Huang–Rhys factor is 19. That makes the band 0.44 eV wide at half its height in the cold, and 0.53 eV at 300 K. The two states' parabolas cross 0.04 eV up, which is the classical barrier to capture without light. Any error in HSE06's gap passes into these energies. This capture is at the level (−1/−2), 0.77 eV above the valence-band top and 1.18 eV below the conduction-band bottom. That isn't among the levels above, since the state at a charge of −1 misses being stable by 0.27 eV where it comes nearest. In that state the hole traps itself. 28% of its orbital is on one Sn, with 21% in all on two O and 14% in all on two Ti nearby. The Sn's 4 bonds to O, of 2.13 to 2.34 Å, shorten by between 0.07 and 0.24 Å.", "No run was made at a positive charge, since the search stops where PBEsol shows no level of the defect's own for more holes, so such a state isn't ruled out.", "With the Fermi level at the valence-band top, the formation energy is 3.33 eV at a charge of −1. By these runs that charge is never stable."]}, "run_times": {"this_property": ["Our DFT code, r²SCAN single point (28 atoms, 24 k-points): 16 s on 4 vCPUs (Intel Xeon 6975P-C).", "Our DFT code, HSE06 single point with band energies (28 atoms, 54 k-points, bands at 1 k-point): 4.2 min on 16 vCPUs (AMD EPYC).", "Our DFT code, r²SCAN single point with band energies (28 atoms, 54 k-points, bands at 4 k-points): 20 s on 4 vCPUs (AMD EPYC).", "Our DFT code, r²SCAN DFPT Γ-point phonons, permittivity and Born charges with their ground state (28 atoms, 54 k-points, further k-points of its own for the field's response): 3.7 min on 16 vCPUs (AMD EPYC).", "Our DFT code, r²SCAN DFPT Γ-point phonons with their ground state (28 atoms, 192 k-points): 12 min on 16 vCPUs (Intel Xeon).", "pydefect, finite-size charge corrections, 10 runs: 2 to 3 s each on 4 vCPUs (AMD EPYC), summing to 27 s.", "Its runs, timed or not, include those on the perfect crystal, and any on an element, but not those behind its hull of competing phases."]}}